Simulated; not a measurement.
{"defect": "a vacancy of O", "place": "7.0 Å from the electrode's outer plane at interface 2, in the monoclinic HfO₂", "stack": "monoclinic HfO₂(010) between W(110) electrodes", "series": ["A vacancy of O (3-fold in the interior), in a stack of monoclinic HfO₂(010) between W(110) electrodes, by its depth"], "model": "The clean cell has 243 atoms and an area of 107 Å², with sides of 10.6 and 10.2 Å. It repeats the electrode and the oxide with no vacuum, so it's a shorted capacitor with two interfaces, whose outer planes of metal are 21.1 Å apart. The electrode is 5 atomic planes of bcc W(110). It's strained by +1.9% and −1.6% in the plane, to fit the oxide, which has r²SCAN's lattice. The oxide has its exact formula, with no further oxygen for the electrode. From interface 1 to 2, its planes of 8 cations have 8, 16, 16, 16, 16, 16, 16 and 8 O atoms before, between and after them. The learned potential PET-MAD annealed its faces from 2200 K, with springs that kept the electrode whole and the layers from mixing. r²SCAN took the lowest of 3 such stacks, tried 14 local disturbances on it (none of the last round lowered it by over 0.06 eV), and relaxed its atoms and period. It is one model, and a real interface has many structures.", "method": "Plane-wave PAW DFT, with waves that fade out about a cutoff of 510 eV and end at 561, a shifted 2×2×1 k-mesh and 0.2 eV of Gaussian smearing, extrapolated to none. The meta-GGA r²SCAN and the screened hybrid HSE06 each relaxed all the atoms, and the meta-GGA LAK is a single point on r²SCAN's structures. Each functional's last run had a search for lower electronic states, and a free spin unless a note says otherwise. A hybrid gives the oxide the widest gap of these, and is the least suited to the metal. The learned potential PET-MAD relaxed 9 starts at this site. r²SCAN relaxed 1 of the resulting forms and the unrelaxed site, and then the lowest with its ions moved as for a higher and a lower charge. HSE06 began from r²SCAN's lowest, from any near rival of another charge, from the unrelaxed site, and with those moves if a level lay near the Fermi level. Before r²SCAN's lowest form was chosen, another learned potential relaxed 64 distortions of the best so far, which gave no new form to try. The lattice is the clean stack's. Every formation energy includes r²SCAN's step to a 4×4×1 mesh, which is +0.03 eV. The oxide's band edges are its bulk's in the same functional, lined up by the potential at its inner atoms. The cell is neutral, so any charge on the defect comes from the electrodes, whose Fermi level sets it. Every value is for this cell's 9.4 × 10¹³ defects per cm², with no correction to a lone defect. Inside the oxide that density favours smaller charges, lowers a positive defect's levels and raises a negative one's. No value has vibrations or temperature.", "known_errors": "Against 10 measured barriers for electrons, in stacks with stoichiometric interfaces, HSE06 was 1.34 eV off on average (42% of their size), mostly too low. That failed our check, as it did no better between like cases than predicting no change. Against 8 measured barriers for electrons, in stacks with oxidised interfaces, HSE06 was 0.80 eV off on average (25% of their size), mostly too low. That failed our check, as it did no better between like cases than predicting no change. A defect's shift of the barrier had the measured sign in 9 of 9 cases in HSE06, as a median over sites, though 7 of those medians were under 0.1 eV. No formation energy or size of a shift was checked. Where this model's barriers differ from a real gate's, a defect inside the oxide can take another charge there, and its energy differs by about its charge times that. In r²SCAN, doubling the cell's area (at one k-point) lowered the formation energies of charged defects inside the oxide by 0.07 to 0.21 eV in HfO₂ (four cases, averaging 3.5% of their mean size) and by 0.4 to 0.5 eV in SiO₂ (three, 23%). It moved two in amorphous Al₂O₃ by −0.1 and +0.7 eV, the second of which had rebuilt the small cell's glass, and two at an interface by up to 0.06 eV. A harder search, from other random starts, agreed within 0.02 eV in 22 of 23 sampled cases, and lowered one O vacancy in a glass by 1.4 eV (23%). Both used only PET-MAD. Further starts from another learned potential lowered 5 of 50 cases by over 0.1 eV, by a median of 0.4 eV (19%) and up to 4.8, and the method says whether this case had those. No search annealed, so a lower form can still be missed, above all in a glass.", "notes": ["In HSE06 and r²SCAN the bonding also changed over 5 Å from the defect (W6–O243 and Hf230–O243), which is particular to this model, and the bands' shifts include that dipole. Atoms there moved by up to 1.1 Å, so in another cell the energy could differ by half an eV or more.", "In HSE06 charge +2 is only 0.20 eV higher, and may well be the lower for a lone defect.", "In HSE06 charge +1 is only 0.04 eV higher, and may well be the lower for a lone defect.", "In r²SCAN charge +1 is only 0.07 eV higher.", "In LAK the spins of far atoms differ from the clean stack's, which adds noise to that energy."], "conventions": "A formation energy exchanges atoms with O₂ molecules. Edges and peaks count from the Fermi level, and the near atoms' places from the defect, with z rising through the oxide from interface 1 to 2. The barrier runs from the Fermi level to the oxide's conduction edge, and HSE06's is for its own relaxed stack. The bands' shift fades towards a far electrode because the two are shorted. A peak is one in the density of Kohn–Sham states on the oxide's atoms near the defect, between −5 and +2.8 eV, and isn't a charge transition level. An orbital of both spins that lay wholly on those atoms would count as two states. The defect's charge state counts from the clean site, and is inferred from the count of electrons, the spin and the electrode's gain of Bader electrons, where those agree. Other charge states are given if they were found within 0.7 eV in r²SCAN, or 0.35 in HSE06. The electrode's gain is a tenth to four fifths of the charge, since the oxide's polarisation offsets part of it, and its outer layer can take part. The energy of moving this site's O atom elsewhere is the vacancy's formation energy plus that of the O in its new place, in a separate cell with r²SCAN's structure, so the two don't interact. A negative scavenging energy means that the electrode's interior would take it. An O that is added at the interface often takes another's site and pushes that one along it or into the oxide, so its energy depends on this model's structure.", "the_site_in_the_clean_stack_in_r²SCAN": [{"atom": "O188", "bonds_angstrom": ["Hf 2.02", "Hf 2.07", "Hf 2.16"], "bader_charge": -1.34}], "formation_energy_eV": {"HSE06": 6.53, "LAK": 6.84, "r²SCAN": 6.83}, "inferred_charge_state": {"HSE06": "0", "LAK": "0", "r²SCAN": "0"}, "other_charge_states_found_eV_higher": {"HSE06": {"+2": 0.2, "+1": 0.04}, "LAK": {"+2": 0.45, "+1": 0.12}, "r²SCAN": {"+2": 0.33, "+1": 0.07}}, "scavenging_energies_eV": {"between the electrode's inner atoms": {"HSE06": 7.19, "LAK": 7.64, "r²SCAN": 7.12}}, "moving_its_O_to_the_nearer_interface_eV": {"HSE06": 2.44, "LAK": 2.56, "r²SCAN": 2.41}, "electron_barrier_of_the_clean_interface_eV": {"HSE06": 1.82, "LAK": 1.6, "r²SCAN": 1.45}, "agreement_of_the_functionals": {"formation_energy": "the same sign in all, with a spread of 0.31 eV, or 5% of its mean size"}, "relaxed_structure": {"HSE06": {"bonds_angstrom": {"Hf204": {"O225": 1.99, "O216": 2.06, "O195": 2.12, "O201": 2.15, "O198": 2.23, "O221": 2.65, "Hf180": 3.71}, "Hf180": {"O164": 2.03, "O176": 2.09, "O193": 2.15, "O196": 2.16, "O170": 2.17, "O175": 2.26, "Hf204": 3.71}, "Hf184": {"O176": 2.03, "O200": 2.03, "O198": 2.07, "O172": 2.12, "O194": 2.3, "O168": 2.33}}, "distances_across_the_vacancy_angstrom": {"Hf180–Hf184": {"now": 3.31, "clean": 3.31}, "Hf204–Hf184": {"now": 3.26, "clean": 3.4}, "Hf204–Hf180": {"now": 3.71, "clean": 3.92}}, "broken_bonds_angstrom": {"W6–O243": 3.26, "O225–Hf233": 3.41, "Hf230–O243": 3.36}, "largest_move_of_a_host_atom_angstrom": {"within 5 Å": 0.63, "beyond": 1.1}, "near_atoms_angstrom": {"Hf204": [0.76, -1.01, 1.25], "Hf180": [-0.03, 1.69, -1.18], "Hf184": [-1.84, -1.04, -0.72], "O198": [-0.64, -2.42, 0.25], "O176": [-1.72, 0.64, -1.84], "O225": [1.0, 0.61, 2.39], "O201": [2.61, -0.03, 0.73], "O200": [-2.72, -0.01, 0.79], "O164": [0.91, 0.64, -2.64], "O193": [1.28, 2.55, 0.29], "O196": [-1.4, 2.52, 0.26], "O168": [-0.43, -1.96, -2.35], "O195": [2.02, -2.47, 0.36], "O216": [-0.47, -1.91, 2.63], "Hf182": [0.76, -3.32, -1.19], "O212": [-1.46, 0.72, 3.25], "Hf208": [-2.64, 1.78, 1.85], "O170": [-1.26, 3.09, -2.29], "O175": [1.4, 3.09, -2.23], "O194": [-3.29, -2.42, 0.41], "O172": [-3.08, -1.96, -2.18], "O221": [2.06, -2.14, 3.27]}}, "r²SCAN": {"bonds_angstrom": {"Hf204": {"O225": 1.99, "O216": 2.05, "O195": 2.13, "O201": 2.16, "O198": 2.23, "O221": 2.61, "Hf180": 3.72}, "Hf180": {"O164": 2.04, "O176": 2.1, "O193": 2.14, "O196": 2.15, "O170": 2.18, "O175": 2.27, "Hf204": 3.72}, "Hf184": {"O176": 2.02, "O200": 2.03, "O198": 2.07, "O172": 2.12, "O194": 2.3, "O168": 2.34}}, "distances_across_the_vacancy_angstrom": {"Hf180–Hf184": {"now": 3.31, "clean": 3.31}, "Hf204–Hf184": {"now": 3.26, "clean": 3.4}, "Hf204–Hf180": {"now": 3.72, "clean": 3.92}}, "broken_bonds_angstrom": {"W6–O243": 3.24, "O225–Hf233": 3.42, "Hf230–O243": 3.3}, "largest_move_of_a_host_atom_angstrom": {"within 5 Å": 0.72, "beyond": 1.11}}}, "other_minima_without_the_electronic_search": {"HSE06": [{"eV_higher": 0.04, "spin_in_the_oxide_muB": 1.0}, {"eV_higher": 0.2}], "r²SCAN": [{"eV_higher": 0.07, "spin_in_the_oxide_muB": 1.0}, {"eV_higher": 0.33}]}, "electrons": {"HSE06": {"oxide_edges_nearest_the_defect_in_the_clean_stack_eV": {"valence": -3.97, "conduction": 1.71}, "those_edges_as_the_layer_of_defects_shifts_them_eV": {"valence": -3.99, "conduction": 1.69}, "peaks_that_it_adds_in_that_gap": [{"eV": -0.89, "state": "filled", "states_on_the_near_atoms": 1.8, "mostly_on": ["Hf204", "Hf180", "Hf184"]}], "bader_electrons_gained_by_the_electrode": 0.04, "bader_charges": {"Hf204": 2.04, "Hf180": 2.48, "Hf184": 2.48}, "their_changes_from_the_clean_stack": {"Hf204": -0.71, "Hf180": -0.29, "Hf184": -0.28}, "spin_on_the_near_atoms_muB": 0.0, "shift_of_the_oxide's_bands_eV_by_distance_from_that_interface": {"4 Å": -0.03, "8 Å": -0.02, "11 Å": 0.02, "14 Å": 0.06, "17 Å": 0.08}}, "LAK": {"oxide_edges_nearest_the_defect_in_the_clean_stack_eV": {"valence": -3.33, "conduction": 1.47}, "those_edges_as_the_layer_of_defects_shifts_them_eV": {"valence": -3.39, "conduction": 1.42}, "peaks_that_it_adds_in_that_gap": [{"eV": -0.72, "state": "filled", "states_on_the_near_atoms": 1.8, "mostly_on": ["Hf204", "Hf180", "Hf184"]}], "bader_electrons_gained_by_the_electrode": 0.05, "bader_charges": {"Hf204": 2.02, "Hf180": 2.48, "Hf184": 2.49}, "their_changes_from_the_clean_stack": {"Hf204": -0.74, "Hf180": -0.29, "Hf184": -0.28}, "spin_on_the_near_atoms_muB": 0.01, "shift_of_the_oxide's_bands_eV_by_distance_from_that_interface": {"4 Å": -0.05, "8 Å": -0.06, "11 Å": -0.04, "14 Å": -0.02, "17 Å": 0.0}}, "r²SCAN": {"oxide_edges_nearest_the_defect_in_the_clean_stack_eV": {"valence": -3.25, "conduction": 1.33}, "those_edges_as_the_layer_of_defects_shifts_them_eV": {"valence": -3.31, "conduction": 1.28}, "peaks_that_it_adds_in_that_gap": [{"eV": -0.61, "state": "filled", "states_on_the_near_atoms": 1.7, "mostly_on": ["Hf204", "Hf180", "Hf184"]}], "bader_electrons_gained_by_the_electrode": 0.06, "bader_charges": {"Hf204": 2.04, "Hf180": 2.42, "Hf184": 2.42}, "their_changes_from_the_clean_stack": {"Hf204": -0.67, "Hf180": -0.3, "Hf184": -0.3}, "spin_on_the_near_atoms_muB": 0.0, "shift_of_the_oxide's_bands_eV_by_distance_from_that_interface": {"4 Å": -0.05, "8 Å": -0.05, "11 Å": -0.04, "14 Å": -0.02, "17 Å": 0.0}}}, "run_times": ["search of the defect's forms with the learned potential PET-MAD, 3 runs (242 to 244 atoms): 131 to 1,014 s each on 16 vCPUs (AMD EPYC, Intel Xeon).", "relaxation with r²SCAN, 14 runs (243 to 244 atoms): 144 to 1,061 s each on 16 vCPUs (AMD EPYC, Intel Xeon).", "single point with r²SCAN, 10 runs (242 to 244 atoms): 370 to 2,540 s each on 32 vCPUs (AMD EPYC).", "relaxation with r²SCAN, 4 runs (242 atoms): 821 to 1,301 s each on 32 vCPUs (AMD EPYC).", "relaxations with a learned potential, and not DFT, 3 runs (242 to 244 atoms): 8 to 12 s each on one shared H100.", "single point with HSE06, 5 runs (242 to 244 atoms): 291 to 551 s each on one H200.", "relaxation with HSE06, 5 runs (242 to 243 atoms): 44 to 167 s each on one H200.", "relaxation with HSE06, 2 runs (242 atoms): 94 to 100 s each on one H100.", "single point with HSE06, 2 runs (242 atoms): 291 to 376 s each on one H100.", "single point with LAK, 6 runs (242 to 244 atoms): 3,878 to 8,103 s each on 32 vCPUs (AMD EPYC).", "survey of an interstitial's places with the learned potential PET-MAD, 2 runs (244 atoms): 199 to 217 s each on 16 vCPUs (AMD EPYC).", "single point with PBEsol, 3 runs (243 to 244 atoms): 478 to 949 s each on 32 vCPUs (AMD EPYC)."]}